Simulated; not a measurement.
{"material": "amorphous Al₀.₇Mg₀.₃O₁.₃₅ on monolayer WSe₂", "family": "amorphous insulators on monolayer channels", "design": {"channel": "WSe2", "host": "Al", "guest": "Mg", "share": 0.3, "nitrogen": 0}, "what": "one periodic stack of amorphous Al₀.₇Mg₀.₃O₁.₃₅ and monolayer WSe₂, with two interfaces", "formula": "Al44Mg19W12H8O89Se24", "method": "A stack is periodic, with one perfect trigonal prismatic sheet of 12 formula units between the two faces of a film of the insulator. The film was melted and quenched alone by the learned potential PET-MAD, with every mass set to 25 u, and four hydrogens on each face, which extra anions balance (two H₂O in an oxide). Restraints kept it within 21 Å, the anions apart, and each hydrogen on an anion near its face. That potential, with D3's dispersion, laid the sheet on the film and set the stack's height. Then r²SCAN+rVV10 relaxed its atoms for up to about eight steps at Γ, and r²SCAN at one other k-point lined up the sheet and the film's middle by the potentials at their atoms. The insulator's edges are medians over 6 cells of the glass alone, which PET-MAD quenched and r²SCAN relaxed. They are from PBE0 with 1/ε∞ of exact exchange, in one snapshot of PET-MAD's zero-point and 300 K vibrations. The sheet is cut from the 2H crystal, as r²SCAN+rVV10 relaxes that. Its edges are the free sheet's in HSE06, each moved as spin–orbit coupling moves r²SCAN's. The code is our DFT code, but for the crystal, the spin–orbit shifts and the glass's ε∞, which are VASP's.", "check_against_measurements": {"summary": "This method failed its check, against 20 barriers for holes by photoemission on MoS₂ and WS₂ of one or more layers. A change of insulator was 1.31 eV off (root mean square), where 0.5 was allowed and predicting no change gives 1.28. The values were 1.0 eV off, and the worst, one each of TiO₂ and ZnO, 2.5 eV. Three changes of channel on silica were 0.95 eV off, against 0.57. Six conduction edges by internal photoemission were from 0.4 eV too low to 1.4 eV too high. These figures are from before hydrogen was tethered to the anions in the melt. The channel's gap, which the barrier for electrons subtracts, is unchecked, as are the density, the permittivity and the bonds.", "properties": {}}, "caveats": ["The barriers rest on the dipoles of the film's faces, which the potential and the assumed amount of hydrogen set, and the standard errors leave that out. The potential feels no long-range field, and nothing keeps a film unpolarised. So a stack's barriers are for the film's middle, between faces whose own can differ by 2 eV. An insulator that is grown on a sheet may meet it quite differently, and its screening of the sheet's gap isn't included.", "A stack has a gap if r²SCAN gives it over 0.3 eV at its one k-point. The others are averaged in, and the mean is unsound if they are the majority.", "By our own rule, a cell is partly crystallised if its cations' strongest Bragg peak is over half a perfect crystal's. Glassy ones have 0.15 to 0.4 of it, and some lie between.", "The hybrid's gaps of these glasses can miss those of real films by about 2 eV either way. Silica's is 9.9 eV against a measured 8.9 (Afanas'ev and Stesmans, 2000).", "The quick quench leaves defects in some films, such as molecules of water, or silicon with under four anions."], "this_stack": {"electron_barrier_ev": 1.585, "hole_barrier_ev": 3.61, "r2scan_gap_at_one_k_point_ev": 2.238}, "mean_of_all_stacks": {"electron_barrier_ev": 1.828, "hole_barrier_ev": 3.365, "percent_with_a_gap": 100.0}, "partly_crystallised": false, "strongest_bragg_peak_of_the_cations": 0.136, "closest_pair_across_without_hydrogen": {"atoms": "Se–O", "angstrom": 2.75}, "hydrogens_on_no_anion": 0, "oxygens_with_two_or_more_hydrogens": 0, "quench_ps": 14.7, "structure_from_learned_potential": {"lattice_angstrom": [[11.424, 0.0, 0.0], [-5.712, 9.894, 0.0], [0.0, 0.0, 25.239]], "sites_fractional": [["W", 0.1781, 0.654, 0.057], ["Se", 0.8442, 0.3196, 0.9924], ["Se", 0.8466, 0.3216, 0.1242], ["W", 0.3448, 0.9885, 0.0577], ["Se", 0.011, 0.6528, 0.9913], ["Se", 0.0128, 0.6556, 0.1227], ["W", 0.1793, 0.1546, 0.0572], ["Se", 0.8462, 0.8215, 0.9908], ["Se", 0.8488, 0.8207, 0.1221], ["W", 0.3465, 0.4879, 0.0573], ["Se", 0.0116, 0.1542, 0.9914], ["Se", 0.0135, 0.1545, 0.1236], ["W", 0.5113, 0.8187, 0.0591], ["Se", 0.179, 0.487, 0.9914], ["Se", 0.1792, 0.4881, 0.1226], ["W", 0.5122, 0.3211, 0.058], ["Se", 0.1807, 0.9894, 0.9906], ["Se", 0.178, 0.9879, 0.1232], ["W", 0.6802, 0.6545, 0.0572], ["Se", 0.3465, 0.3212, 0.9915], ["Se", 0.3452, 0.3217, 0.1234], ["W", 0.8475, 0.9873, 0.0577], ["Se", 0.513, 0.6555, 0.9916], ["Se", 0.5136, 0.6527, 0.1235], ["W", 0.6793, 0.1544, 0.0588], ["Se", 0.3476, 0.8223, 0.9926], ["Se", 0.3426, 0.8198, 0.1232], ["W", 0.8448, 0.4868, 0.058], ["Se", 0.5138, 0.1546, 0.9925], ["Se", 0.5112, 0.1539, 0.1242], ["W", 0.0141, 0.8222, 0.0563], ["Se", 0.6787, 0.4866, 0.9916], ["Se", 0.6787, 0.4886, 0.1238], ["W", 0.0116, 0.3205, 0.0576], ["Se", 0.6765, 0.9845, 0.9944], ["Se", 0.6806, 0.9864, 0.1242], ["Al", 0.4702, 0.4992, 0.4157], ["O", 0.6943, 0.9409, 0.4037], ["O", 0.9604, 0.7966, 0.5486], ["O", 0.782, 0.7664, 0.3254], ["O", 0.1801, 0.508, 0.4839], ["Mg", 0.8315, 0.9521, 0.3506], ["O", 0.3516, 0.5314, 0.2293], ["O", 0.0179, 0.9971, 0.7582], ["Al", 0.9049, 0.3824, 0.377], ["O", 0.2367, 0.8241, 0.6747], ["O", 0.9007, 0.6511, 0.2488], ["O", 0.4156, 0.3154, 0.6312], ["Al", 0.5127, 0.509, 0.6304], ["Al", 0.8902, 0.0927, 0.645], ["O", 0.9954, 0.8499, 0.4371], ["O", 0.9985, 0.6394, 0.7393], ["Al", 0.6303, 0.1364, 0.7609], ["O", 0.7525, 0.1208, 0.8999], ["O", 0.5537, 0.0254, 0.7069], ["O", 0.6477, 0.2679, 0.4536], ["Al", 0.5667, 0.664, 0.7302], ["Al", 0.5952, 0.9144, 0.6731], ["O", 0.7146, 0.7643, 0.494], ["O", 0.6404, 0.4895, 0.5828], ["Al", 0.1032, 0.025, 0.6805], ["O", 0.274, 0.9597, 0.2665], ["O", 0.984, 0.2254, 0.8213], ["Al", 0.0017, 0.4122, 0.4997], ["O", 0.1237, 0.4601, 0.7461], ["O", 0.4048, 0.7833, 0.5032], ["O", 0.6018, 0.2815, 0.6634], ["Al", 0.4136, 0.1568, 0.8351], ["O", 0.8068, 0.585, 0.4872], ["O", 0.1748, 0.2351, 0.4398], ["Al", 0.6433, 0.8582, 0.252], ["Al", 0.8858, 0.8763, 0.7974], ["O", 0.1375, 0.0876, 0.5275], ["O", 0.5604, 0.6647, 0.3937], ["Mg", 0.1435, 0.0449, 0.3132], ["O", 0.5722, 0.4856, 0.308], ["O", 0.2435, 0.8855, 0.5587], ["Al", 0.4617, 0.7535, 0.5674], ["O", 0.095, 0.7144, 0.3548], ["O", 0.6036, 0.458, 0.4173], ["O", 0.9215, 0.0088, 0.4685], ["Mg", 0.582, 0.5721, 0.5196], ["O", 0.0516, 0.1506, 0.6733], ["O", 0.4904, 0.8503, 0.2289], ["Al", 0.2236, 0.3667, 0.4896], ["Al", 0.1851, 0.1179, 0.7756], ["Al", 0.0748, 0.0514, 0.4272], ["O", 0.763, 0.9406, 0.675], ["Al", 0.8718, 0.7658, 0.4868], ["O", 0.4834, 0.6114, 0.5783], ["O", 0.4951, 0.8415, 0.8684], ["O", 0.8978, 0.4379, 0.6722], ["Al", 0.75, 0.2784, 0.6743], ["Al", 0.5939, 0.0224, 0.8741], ["O", 0.4962, 0.7628, 0.7087], ["Al", 0.2796, 0.4962, 0.6051], ["O", 0.467, 0.6068, 0.7879], ["O", 0.7324, 0.7695, 0.7617], ["O", 0.2427, 0.0903, 0.8341], ["Al", 0.1786, 0.6185, 0.3458], ["Al", 0.7403, 0.921, 0.4687], ["O", 0.0211, 0.0748, 0.3634], ["O", 0.9774, 0.48, 0.8158], ["Al", 0.3486, 0.8491, 0.8494], ["Mg", 0.353, 0.9543, 0.7286], ["Mg", 0.8024, 0.7951, 0.6843], ["O", 0.351, 0.417, 0.3663], ["Al", 0.2246, 0.7674, 0.6097], ["O", 0.9894, 0.845, 0.6714], ["Mg", 0.8659, 0.588, 0.5619], ["O", 0.8099, 0.9347, 0.8427], ["O", 0.7914, 0.4464, 0.3677], ["Mg", 0.1769, 0.3471, 0.6983], ["Mg", 0.4291, 0.2392, 0.7036], ["O", 0.6263, 0.1537, 0.2647], ["Al", 0.6252, 0.4018, 0.3541], ["Al", 0.1201, 0.8256, 0.4065], ["Al", 0.38, 0.6828, 0.2555], ["Al", 0.756, 0.4468, 0.4427], ["O", 0.6938, 0.0292, 0.499], ["Mg", 0.4104, 0.081, 0.3863], ["O", 0.5118, 0.9948, 0.3473], ["O", 0.2287, 0.4589, 0.8497], ["Mg", 0.0491, 0.6788, 0.8153], ["Al", 0.3293, 0.8908, 0.4995], ["O", 0.2358, 0.2331, 0.2942], ["Al", 0.529, 0.19, 0.5041], ["O", 0.4279, 0.0408, 0.467], ["O", 0.6334, 0.615, 0.6779], ["Al", 0.2765, 0.6669, 0.4567], ["O", 0.3593, 0.4917, 0.6651], ["Al", 0.5583, 0.3055, 0.597], ["O", 0.4905, 0.1623, 0.7729], ["O", 0.7934, 0.2092, 0.3673], ["O", 0.3181, 0.6803, 0.3903], ["Al", 0.395, 0.3375, 0.3171], ["Al", 0.8339, 0.1005, 0.8443], ["Al", 0.9906, 0.113, 0.5248], ["O", 0.9541, 0.7846, 0.832], ["O", 0.795, 0.1762, 0.6396], ["O", 0.115, 0.4208, 0.6313], ["O", 0.2725, 0.2919, 0.757], ["O", 0.0244, 0.8975, 0.2701], ["O", 0.5535, 0.9017, 0.6036], ["O", 0.2547, 0.3551, 0.5612], ["O", 0.4439, 0.0335, 0.8674], ["O", 0.5243, 0.7263, 0.2995], ["O", 0.6694, 0.0494, 0.8079], ["Mg", 0.6917, 0.1179, 0.434], ["O", 0.4053, 0.4825, 0.4783], ["O", 0.1846, 0.7559, 0.8761], ["O", 0.2936, 0.6658, 0.5941], ["Mg", 0.5133, 0.8083, 0.3736], ["O", 0.2532, 0.0654, 0.7194], ["O", 0.2384, 0.681, 0.2818], ["Al", 0.0557, 0.7376, 0.6833], ["Al", 0.611, 0.6502, 0.3302], ["O", 0.3023, 0.8057, 0.7833], ["O", 0.1903, 0.0572, 0.6171], ["O", 0.8861, 0.0526, 0.5785], ["O", 0.9385, 0.4572, 0.5546], ["O", 0.477, 0.2467, 0.343], ["Mg", 0.1001, 0.7722, 0.2778], ["Al", 0.0725, 0.3969, 0.8141], ["Al", 0.6811, 0.097, 0.321], ["Al", 0.9479, 0.4606, 0.7434], ["O", 0.2009, 0.776, 0.4566], ["O", 0.2107, 0.0015, 0.3882], ["O", 0.0696, 0.4408, 0.3539], ["O", 0.7408, 0.9978, 0.2928], ["Mg", 0.3191, 0.6539, 0.7482], ["O", 0.4717, 0.3335, 0.8507], ["O", 0.6212, 0.2073, 0.5625], ["O", 0.7795, 0.2861, 0.7446], ["Al", 0.8568, 0.7804, 0.262], ["O", 0.9111, 0.4219, 0.4458], ["Mg", 0.6132, 0.8049, 0.821], ["Mg", 0.7009, 0.0851, 0.5711], ["O", 0.737, 0.7956, 0.2237], ["O", 0.4266, 0.2377, 0.5398], ["Mg", 0.153, 0.2849, 0.3619], ["Mg", 0.4479, 0.9762, 0.2678], ["Al", 0.0049, 0.4763, 0.6185], ["O", 0.0457, 0.6547, 0.62], ["Al", 0.2834, 0.2169, 0.577], ["Al", 0.1145, 0.9422, 0.5634], ["O", 0.0258, 0.2751, 0.5085], ["Mg", 0.3652, 0.4196, 0.8149], ["H", 0.8401, 0.5593, 0.2389], ["H", 0.2489, 0.9942, 0.2363], ["H", 0.265, 0.4507, 0.2311], ["H", 0.68, 0.1793, 0.2329], ["H", 0.5649, 0.3926, 0.8599], ["H", 0.0001, 0.837, 0.8631], ["H", 0.1614, 0.7415, 0.9131], ["H", 0.2242, 0.4672, 0.8876]]}, "structure_after_r2scan": {"lattice_angstrom": [[11.424, 0.0, 0.0], [-5.712, 9.894, 0.0], [0.0, 0.0, 25.239]], "sites_fractional": [["W", 0.1856, 0.5894, 0.0595], ["Se", 0.8541, 0.2586, 0.9946], ["Se", 0.8538, 0.2573, 0.1269], ["W", 0.3531, 0.9231, 0.0601], ["Se", 0.0189, 0.5888, 0.9934], ["Se", 0.021, 0.5913, 0.1263], ["W", 0.1864, 0.0911, 0.06], ["Se", 0.8542, 0.7575, 0.993], ["Se", 0.8547, 0.7572, 0.1252], ["W", 0.355, 0.4242, 0.0598], ["Se", 0.0199, 0.0905, 0.9933], ["Se", 0.0194, 0.0894, 0.1266], ["W", 0.5201, 0.7561, 0.0603], ["Se", 0.1866, 0.4225, 0.9938], ["Se", 0.1863, 0.4225, 0.1252], ["W", 0.5195, 0.2568, 0.0602], ["Se", 0.1877, 0.9251, 0.9938], ["Se", 0.186, 0.9233, 0.126], ["W", 0.6874, 0.591, 0.0594], ["Se", 0.3534, 0.2568, 0.9937], ["Se", 0.3532, 0.2574, 0.1265], ["W", 0.8542, 0.9236, 0.0597], ["Se", 0.5206, 0.591, 0.9932], ["Se", 0.5221, 0.5905, 0.1262], ["W", 0.6878, 0.0913, 0.0601], ["Se", 0.3534, 0.7565, 0.9939], ["Se", 0.351, 0.7546, 0.1254], ["W", 0.8539, 0.4242, 0.0606], ["Se", 0.5211, 0.09, 0.9946], ["Se", 0.5195, 0.09, 0.1263], ["W", 0.0203, 0.7566, 0.0593], ["Se", 0.6868, 0.4228, 0.9939], ["Se", 0.6863, 0.4244, 0.1263], ["W", 0.0192, 0.2558, 0.06], ["Se", 0.6864, 0.9233, 0.9943], ["Se", 0.6882, 0.9246, 0.1253], ["Al", 0.4717, 0.5169, 0.4143], ["O", 0.6966, 0.9581, 0.4027], ["O", 0.9583, 0.8104, 0.5478], ["O", 0.7867, 0.7833, 0.3245], ["O", 0.1794, 0.5245, 0.483], ["Mg", 0.836, 0.9682, 0.3506], ["O", 0.3572, 0.5599, 0.2259], ["O", 0.0092, 0.0034, 0.7593], ["Al", 0.9091, 0.4024, 0.376], ["O", 0.234, 0.8386, 0.6736], ["O", 0.9115, 0.6695, 0.249], ["O", 0.4119, 0.3287, 0.6299], ["Al", 0.509, 0.5218, 0.6295], ["Al", 0.8858, 0.1042, 0.6444], ["O", 0.9963, 0.8664, 0.4369], ["O", 0.9957, 0.6524, 0.7387], ["Al", 0.6261, 0.1514, 0.7615], ["O", 0.7358, 0.1073, 0.9053], ["O", 0.5522, 0.0386, 0.7076], ["O", 0.6481, 0.2834, 0.453], ["Al", 0.559, 0.6738, 0.7293], ["Al", 0.591, 0.9267, 0.6732], ["O", 0.7154, 0.7798, 0.4929], ["O", 0.6377, 0.5032, 0.582], ["Al", 0.1003, 0.0374, 0.6779], ["O", 0.2845, 0.9832, 0.2666], ["O", 0.9722, 0.2351, 0.8263], ["Al", 0.001, 0.428, 0.4989], ["O", 0.1144, 0.4667, 0.7465], ["O", 0.404, 0.7984, 0.503], ["O", 0.597, 0.2938, 0.6628], ["Al", 0.4063, 0.1674, 0.8347], ["O", 0.8057, 0.5989, 0.4862], ["O", 0.1764, 0.2535, 0.4391], ["Al", 0.6537, 0.8794, 0.2505], ["Al", 0.8759, 0.8846, 0.7978], ["O", 0.1359, 0.1014, 0.5252], ["O", 0.5625, 0.6816, 0.3914], ["Mg", 0.1473, 0.0632, 0.3135], ["O", 0.5729, 0.5027, 0.3062], ["O", 0.2411, 0.8992, 0.5581], ["Al", 0.4593, 0.7676, 0.5671], ["O", 0.0994, 0.7345, 0.3539], ["O", 0.6039, 0.4736, 0.4156], ["O", 0.9213, 0.027, 0.4671], ["Mg", 0.5811, 0.588, 0.5191], ["O", 0.0465, 0.161, 0.6734], ["O", 0.5028, 0.8782, 0.2278], ["Al", 0.2239, 0.3843, 0.4885], ["Al", 0.1767, 0.1259, 0.7747], ["Al", 0.077, 0.0695, 0.4274], ["O", 0.7583, 0.952, 0.6742], ["Al", 0.8712, 0.7792, 0.4858], ["O", 0.4821, 0.6263, 0.5779], ["O", 0.4836, 0.8489, 0.8662], ["O", 0.8931, 0.451, 0.6713], ["Al", 0.7456, 0.2911, 0.6736], ["Al", 0.5821, 0.0282, 0.8749], ["O", 0.4901, 0.7743, 0.7081], ["Al", 0.2753, 0.509, 0.6048], ["O", 0.4582, 0.6154, 0.787], ["O", 0.7236, 0.7789, 0.7612], ["O", 0.2361, 0.0997, 0.8327], ["Al", 0.1835, 0.6398, 0.3443], ["Al", 0.7404, 0.9366, 0.4679], ["O", 0.0246, 0.0919, 0.3633], ["O", 0.9687, 0.4905, 0.8153], ["Al", 0.339, 0.8596, 0.8479], ["Mg", 0.3501, 0.9679, 0.7279], ["Mg", 0.7977, 0.8062, 0.6845], ["O", 0.3521, 0.4331, 0.3652], ["Al", 0.2218, 0.7807, 0.6089], ["O", 0.9861, 0.8575, 0.6702], ["Mg", 0.8627, 0.6012, 0.5612], ["O", 0.7977, 0.9396, 0.8431], ["O", 0.792, 0.4615, 0.3663], ["Mg", 0.1716, 0.3583, 0.6978], ["Mg", 0.4234, 0.2533, 0.7034], ["O", 0.6421, 0.1816, 0.2655], ["Al", 0.6264, 0.4184, 0.3521], ["Al", 0.1213, 0.8431, 0.406], ["Al", 0.3885, 0.711, 0.2535], ["Al", 0.7553, 0.4618, 0.4412], ["O", 0.6933, 0.0441, 0.4985], ["Mg", 0.4131, 0.0979, 0.3844], ["O", 0.5193, 0.0162, 0.3458], ["O", 0.22, 0.4677, 0.8494], ["Mg", 0.0372, 0.6879, 0.8157], ["Al", 0.3287, 0.9061, 0.499], ["O", 0.2372, 0.2501, 0.2928], ["Al", 0.5282, 0.2051, 0.5031], ["O", 0.427, 0.0558, 0.4664], ["O", 0.6281, 0.6256, 0.6776], ["Al", 0.2775, 0.6833, 0.4557], ["O", 0.3553, 0.5037, 0.6645], ["Al", 0.555, 0.319, 0.5963], ["O", 0.4844, 0.175, 0.7724], ["O", 0.802, 0.2278, 0.3678], ["O", 0.3216, 0.6995, 0.3895], ["Al", 0.3961, 0.3548, 0.3155], ["Al", 0.8228, 0.1055, 0.8478], ["Al", 0.9892, 0.1286, 0.5239], ["O", 0.9314, 0.7819, 0.8328], ["O", 0.7921, 0.1891, 0.6393], ["O", 0.1112, 0.4337, 0.6312], ["O", 0.2652, 0.3011, 0.7564], ["O", 0.0319, 0.9165, 0.2695], ["O", 0.5495, 0.9155, 0.6038], ["O", 0.2536, 0.3705, 0.5601], ["O", 0.4341, 0.0425, 0.867], ["O", 0.5314, 0.7476, 0.2972], ["O", 0.6659, 0.0711, 0.8108], ["Mg", 0.6976, 0.1375, 0.4339], ["O", 0.4057, 0.5015, 0.4769], ["O", 0.1761, 0.7631, 0.8749], ["O", 0.2908, 0.6787, 0.5935], ["Mg", 0.5166, 0.8263, 0.3721], ["O", 0.2468, 0.0769, 0.718], ["O", 0.2457, 0.7054, 0.2807], ["Al", 0.0532, 0.751, 0.6827], ["Al", 0.615, 0.6684, 0.3281], ["O", 0.2958, 0.8176, 0.7818], ["O", 0.1877, 0.0724, 0.6152], ["O", 0.8856, 0.0663, 0.5779], ["O", 0.936, 0.4709, 0.5538], ["O", 0.4778, 0.2637, 0.3414], ["Mg", 0.1105, 0.7944, 0.2767], ["Al", 0.0616, 0.4051, 0.8149], ["Al", 0.6903, 0.1164, 0.3212], ["Al", 0.9425, 0.4725, 0.7428], ["O", 0.2009, 0.7915, 0.456], ["O", 0.2129, 0.0189, 0.3884], ["O", 0.0731, 0.4628, 0.3522], ["O", 0.7493, 0.0173, 0.2922], ["Mg", 0.3128, 0.6656, 0.7481], ["O", 0.4629, 0.3437, 0.8506], ["O", 0.6187, 0.2213, 0.562], ["O", 0.7751, 0.3, 0.7439], ["Al", 0.8648, 0.7974, 0.2616], ["O", 0.9119, 0.4396, 0.4447], ["Mg", 0.6023, 0.8061, 0.8224], ["Mg", 0.6977, 0.0988, 0.5707], ["O", 0.7469, 0.8145, 0.2227], ["O", 0.4251, 0.2527, 0.5384], ["Mg", 0.155, 0.301, 0.3608], ["Mg", 0.4619, 0.0074, 0.2652], ["Al", 0.0007, 0.4887, 0.6178], ["O", 0.0435, 0.6675, 0.6195], ["Al", 0.2817, 0.2316, 0.5753], ["Al", 0.1124, 0.9563, 0.5617], ["O", 0.0245, 0.2909, 0.5079], ["Mg", 0.3563, 0.4282, 0.8147], ["H", 0.8508, 0.5748, 0.244], ["H", 0.2566, 0.0197, 0.238], ["H", 0.2675, 0.4831, 0.226], ["H", 0.699, 0.2111, 0.2346], ["H", 0.5528, 0.4026, 0.8637], ["H", 0.9443, 0.8091, 0.8695], ["H", 0.1557, 0.7574, 0.9121], ["H", 0.2133, 0.4655, 0.8876]]}, "definitions": "The barrier for holes is the channel's valence edge less the insulator's, and that for electrons is the insulator's conduction edge less the channel's. By our own rule, the glass's valence edge passes over one filled level for every 20 anions, which in oxides usually puts it 0.2 to 0.7 eV under the highest, and with nitrogen can put it further. Its conduction edge passes over up to as many empty levels that are spread over fewer than ten atoms.", "run_times": ["r²SCAN and HSE06 on the channel in our DFT code, 2 runs (3 to 12 atoms): 24 to 45 s each on 16 vCPUs (AMD EPYC, Intel Xeon).", "melt, quench and vibrations of the glass with PET-MAD, 6 runs (127 atoms): 1,155 to 2,069 s each on 4 vCPUs (AMD EPYC, Intel Xeon).", "r²SCAN relaxation of the glass in our DFT code, 6 runs (127 atoms): 81 to 301 s each on 16 vCPUs (AMD EPYC, Intel Xeon).", "levels of the glass in our DFT code, once with HSE06 and twice with dielectric-dependent PBE0, 6 runs (127 atoms): 262 to 543 s each on 16 vCPUs (Intel Xeon).", "melt and quench of the film with PET-MAD, 16 runs (160 atoms): 1,743 to 3,403 s each on 4 vCPUs (AMD EPYC, Intel Xeon).", "relaxation of the sheet on the film with PET-MAD and D3, 16 runs (196 atoms): 512 to 1,258 s each on 4 vCPUs (AMD EPYC).", "r²SCAN+rVV10 relaxation of the stack in our DFT code, 16 runs (196 atoms): 67 to 188 s each on 16 vCPUs (AMD EPYC, Intel Xeon)."]}